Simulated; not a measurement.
{"title": "Selective deposition: Mo(CO)₆ [hexacarbonylmolybdenum] on a layer of the inhibitor MeSO₃H [methanesulfonic acid] on amorphous Al₂O₃ with 7.2 OH per nm²", "layer": {"each_molecule_binds_by": "MeSO₃H + OH* → CH₃SO₃* + H₂O", "molecules_in_the_full_cell": 4, "molecules_per_nm2": 3.6, "note": "The layer is taken as given here, whether or not it would form and last at a process's temperature."}, "notation": "A star marks what is bound to the surface, and an inhibitor's group is written as its formula in square brackets.", "series": [{"series": "Selective deposition: Mo(CO)₆ [hexacarbonylmolybdenum] on a layer of MeSO₃H [methanesulfonic acid] on each surface", "what_changes": "the surface"}, {"series": "Selective deposition: each precursor on a layer of MeSO₃H [methanesulfonic acid] on amorphous Al₂O₃ with 7.2 OH per nm²", "what_changes": "the precursor"}, {"series": "Selective deposition: Mo(CO)₆ [hexacarbonylmolybdenum] on a layer of each inhibitor on amorphous Al₂O₃ with 7.2 OH per nm²", "what_changes": "the inhibitor"}], "method": {"slab": "The slab was cut from a glass that the learned potential PET-MAD-S 1.6 quenched from the melt, and that r²SCAN+rVV10 relaxed to zero stress. Its lower part is held, and carries three split water molecules. That potential placed the water, and annealed the slab, and r²SCAN+rVV10 then chose among several forms. Learned potentials proposed the layer's packing. For this record DFT relaxed all but the 52 held atoms of the slab's 135 (Al₃₆C₄H₂₂S₄O₆₉), in a periodic cell of 10.36 by 10.70 Å at 90° (1.11 nm²) that is 32.5 Å high. Those atoms and that height are the full layer's.", "dft": "Plane-wave PAW DFT, with a cutoff of 540 eV (around which the plane waves fade out), the Γ point alone, Gaussian smearing of 0.01 eV and a dipole correction. Each gas is one molecule in a box, at the same cutoff. Structures were converged on r²SCAN+rVV10's own forces, to 0.05 eV/Å, or at worst 0.1, unless a doubt says otherwise, by our optimiser, in which a learned potential only chooses the next point. Each energy is then a single point with a search for lower electronic states, magnetic ones included. The values in HSE06-D3(BJ), optB88-vdW, rev-vdW-DF2 and ωB97M-V are such single points on r²SCAN+rVV10's structures, and not those methods' own minima or saddles.", "search": "The structures were proposed by the potential PET-MAD (PET-MAD-S 1.6, learned from r²SCAN without spin), with D3(BJ) added. For binding, the whole precursor was dropped on the layer from up to 32 starts, and the lowest were briefly annealed with the layer. A reaction's own start counts as bound too, unless the potential's way in to it has a hump that would hinder it. A lower start behind such a hump is noted, or listed as a reaction if it binds by over 1.8 eV. Each search's energies count from the lowest, in DFT, of a few forms of the layer alone, among them any lower one that it had itself made. These reactions were searched, unless a note says otherwise: up to three sorts with the face itself, at the roomiest places that the layer leaves, and the likeliest of a few sorts of attack on the inhibitor. For each, the precursor was lowered into the layer from up to 32 starts, held with its bonds half made, and annealed. The lowest structures were climbed to saddles, or scanned along those bonds. Where the top was low, the precursor was also drawn back out by stages, to look for a higher point on its way in. DFT then converged the best path's top and its products, but didn't follow the path between them. A saddle has a negative curvature in DFT along the reacting bonds, and may have soft unstable motions besides. Where none was reached, the top is a structure that springs held, without the springs' energy, which can lie above or below the true saddle. Where the way in has a top too, the values are for the one whose free energy at 500 K is estimated to be higher, and each rate takes whichever is higher by its own method and temperature. A second learned potential also annealed some of the best structures, and its structure is used where DFT found that clearly lower. A lower pose or path, or another reaction altogether, may exist.", "states": "All of these are r²SCAN+rVV10's, unless a key names another method. An atom's number is its place in the cell, and a bonded neighbour is any atom within about 1.3 times the sum of the covalent radii, which at a saddle can be a mere contact. Energies count from the surface before the step, with any arriving gas far away. A slab's gap and edges are those of the whole thin slab at its k-points, surface states and underside included, so they aren't the material's own. The dipole is the whole cell's, and is positive where its positive end is on top. The room above a site is the mean distance to the inhibitors' nearest heavy atom from points 1.5, 3 and 4.5 Å above it, each counted up to 6 Å. Positions are those of the precursor and the atoms that hold it, with the vacuum along +z.", "rates": "Rates are by transition-state theory, from each named method's energies on r²SCAN+rVV10's structures, with a value for each temperature. The spread is the range of the methods' logarithms. rev-vdW-DF2 and optB88-vdW are close kin, so their agreement shows little. Gases are ideal, with their translation, rigid rotation, symmetry number and spin. Calculated vibrations are r²SCAN+rVV10's harmonic ones, of the whole molecule and of the surface's light atoms that it engages. A small imaginary one counts as real, and any under 50 cm⁻¹ is raised to that. Estimated vibrations come from a rule of ours, which turns a gas's rigid motions into soft vibrations and is fitted to calculated ones, so their prefactors are only typical ones. On 919 calculated states, most of them outside that fit, it misses the free energy's thermal part by 12% on average (about 13-fold in a rate at 280 °C), and by far more with bulky ligands, so it's shifted to match a like calculated state where there is one. For a bulky precursor that is bonded or reacting on an insulator's layer, that shift instead comes from fits of ours to how tightly its structure is held, made on about 4,000 calculated states. With each face left out in turn, they miss those states' thermal part by 5% on average (about threefold in a rate at 250 °C). They're less sure in the most crowded states, and at a top that is no saddle. Every site is taken to cover 0.2 nm², to match the calculated one, to ignore its neighbours and to trap each molecule that strikes it while it's empty. Desorption follows from that by detailed balance. “At once” marks a constant over kT/h, about 10¹³ s⁻¹, where this theory fails and no spread is given. A reaction's rate is how fast an unreacted site is converted for good, if that were its only reaction. A product can fall back until its by-product leaves, or until a further step uses it up, which is assumed to take a second. Only the time that a site spends unreacted is counted, so a rate can exceed that step's. The rate includes the wait for a molecule, so it can't exceed the collisions, and methods that all reach that limit may still differ on the barrier. Tunnelling, other conformers and a weakly bound molecule's free gliding are left out, so the spread isn't the whole error. These are single steps on an ideal face, and not rates of growth."}, "known_errors": ["This method's transition states missed our check against measurements: r²SCAN+rVV10 put 18 of 19, mostly of small molecules on silicon and metals, lower against the gas than experiments do, and was off by 0.38 eV on average (76% of their mean size, or 3.7 decades in a rate at 250 °C), and rev-vdW-DF2 by 0.30 eV (59%). A second check judged r²SCAN+rVV10's mean errors by pass marks that we fixed beforehand. Its measurements are mostly of small molecules, and its desorptions mostly of weakly bound ones, near 200 K. The 55 free-energy barriers to desorption from metals were 22% off, mostly too high, which passes, but is no better than guessing one value for all (rev-vdW-DF2 was 30% off, mostly too low, and misses). Without Au and Ag r²SCAN+rVV10's error is 32%, which would miss. The 31 on bare oxides and graphite were 18% off, which passes (rev-vdW-DF2 was 29% off, and misses). The 20 prefactors of desorption were 1.5 decades off, mostly too high, which only just passes, but is no better than guessing one value for all. The 16 free-energy barriers to a first reaction on metals were 26% off, mostly too low, which misses (rev-vdW-DF2 was 26% off, mostly too low, and misses). The 14 free-energy barriers to a layer's decomposition on metals were 51% off, mostly too high, which misses, and is no better than guessing one value for all (rev-vdW-DF2 was 50% off, and misses). The worst was four times too high, in a perfect layer that left its fragments no free site, and 3 more layers gave no value. The 10 chances that a precursor reacts at a collision were 4.2 decades off, too high in 8, which misses, and is no better than guessing one value for all (rev-vdW-DF2 was 4.0 decades off, too high in 8, and misses). About half of those references are our estimates from the dose that saturates a face, whereas the calculation is for its best site. The 12 chances that H₂ or CH₄ reacts at a collision with a metal were 1.6 decades off, too high in 12, which passes (rev-vdW-DF2 was 1.0 decades off, too high in 10, and passes). The 43 full layers' densities were 27% off, which misses. On metals the outcome was right for 42 of 43 molecules that react on heating, and 18 of 27 that leave whole, which misses. Another 5 of its slowest cases hadn't ended. No rate was checked for a precursor of Mo, Ru or Hf, on a native oxide, or for any precursor on a layer.", "The layer is one packing in a small periodic cell, on an ideal slab, and a missing molecule repeats in every cell. A real layer has a range of gaps, and boundaries and dirt, and can spread aside to make room. A co-reactant can also change it, as by hydrolysing a silane's remaining ligands. So these numbers don't say whether a real film grows. No barrier in a layer has been checked against a measurement.", "Forty cases on layers were searched again, from another seed and with twice the effort. In r²SCAN+rVV10, 76 bound states moved by 0.06 eV on average (5% of the binding), and three were lower by 0.2 to 0.9 eV. 126 reactions' tops moved by 0.15 eV (13% of their mean distance from the gas's level): 12 were lower by 0.2 to 1.3 eV, and 14 higher by 0.2 to 1.0. So the fastest rate at 250 °C moved over a hundredfold on 17 of 75 faces. Both searches share their potentials and their rules for sites, and can miss the same path.", "Outside the rates, energies are electronic ones, extrapolated to no smearing, with no zero-point, thermal or entropy terms and no spin–orbit coupling. They hold for this slab and coverage, and the slab's size wasn't varied for this case.", "These are calculated steps on ideal slabs, and no forecast of whether or where a film grows, even where the methods agree. A rule that we built on such steps called 22 of 50 published cases of selective deposition rightly (44%), where always saying “no selectivity” gets 25.", "The Al₂O₃ slab isn't in its lowest form. The values here count from the slab as it was prepared, unless they say otherwise."], "doubts": ["This is one patch of 1.1 nm² of one glass, whose sites differ from each other and from other patches'."], "on_the_full_layer": {"the_layer_alone": {"room_above_the_roomiest_site_Å": 2.7, "gap_eV": {"r²SCAN+rVV10": 4.49, "HSE06-D3(BJ)": 5.57}, "band_edges_from_the_vacuum_eV": {"r²SCAN+rVV10": {"highest_filled": -7.15, "lowest_empty": -2.66}, "HSE06-D3(BJ)": {"highest_filled": -8.02, "lowest_empty": -2.45}}, "dipole_e_Å": -0.57}, "binding": {"value": {"quantity": "adsorption energy of the whole precursor, which is negative where it binds", "eV": {"r²SCAN+rVV10": -0.52, "HSE06-D3(BJ)": -0.55, "optB88-vdW": -0.65, "rev-vdW-DF2": -0.32, "ωB97M-V": -0.61}, "agreement": "The slab's 5 methods with dispersion agree on the sign, and span 0.33 eV, or 63% of r²SCAN+rVV10's value."}, "held_by": "no bond or hydrogen bond, going by distances", "shortest_distances_Å": {"its O to an inhibitor's H": 2.32}, "height_of_its_Mo_above_the_undisturbed_layer's_highest_heavy_atom_Å": 1.2, "bader_charge_of_the_bound_molecule_e": -0.01}, "reactions": [{"sort": "loss of its CO to the gas", "equation": "Mo(CO)₆ → Mo(CO)₅* + CO", "outcome": "DFT converged a saddle. On the way in between the inhibitors, the potential found no hump that lay above both its own top of the reaction and a level 1.1 eV under the gas.", "doubts": ["Some of these results are doubtful; see the notes after them."], "values": [{"quantity": "energy of the saddle, from the layer and the gas apart", "eV": {"r²SCAN+rVV10": 2.35, "HSE06-D3(BJ)": 2.41, "optB88-vdW": 2.11, "rev-vdW-DF2": 2.48, "ωB97M-V": 2.24}, "agreement": "The slab's 5 methods with dispersion agree on the sign, and span 0.37 eV, or 16% of r²SCAN+rVV10's value."}, {"quantity": "barrier, from the bound precursor to the saddle", "eV": {"r²SCAN+rVV10": 2.87, "HSE06-D3(BJ)": 2.96, "optB88-vdW": 2.77, "rev-vdW-DF2": 2.81, "ωB97M-V": 2.85}, "agreement": "The slab's 5 methods with dispersion span 0.19 eV, or 7% of r²SCAN+rVV10's value."}, {"quantity": "reaction energy with all the products on the surface, from the layer and the gas apart", "eV": {"r²SCAN+rVV10": 1.68, "HSE06-D3(BJ)": 1.64, "optB88-vdW": 1.4, "rev-vdW-DF2": 1.77, "ωB97M-V": 1.5}, "agreement": "The slab's 5 methods with dispersion agree on the sign, and span 0.37 eV, or 22% of r²SCAN+rVV10's value."}, {"quantity": "reaction energy with its last product in the gas, from the layer and the gas apart", "eV": {"r²SCAN+rVV10": 1.81, "HSE06-D3(BJ)": 1.8, "optB88-vdW": 1.58, "rev-vdW-DF2": 1.89, "ωB97M-V": 1.63}, "agreement": "The slab's 5 methods with dispersion agree on the sign, and span 0.31 eV, or 17% of r²SCAN+rVV10's value."}], "states": [{"state": "the reaction's top", "energy_eV": 2.35, "lengths_Å": {"Mo136–O99": 3.06, "Mo136–C141": 2.95}, "height_of_its_Mo_above_the_undisturbed_layer's_highest_heavy_atom_Å": 1.1, "other_changes_among_the_surface's_own_bonds": "Al63–O77 and Al75–O99 parted", "bonded_neighbours_Å": {"O99": "H100 0.97, Al84 1.75", "Mo136": "C137 1.93, C145 2.04, C147 2.04, C143 2.05, C139 2.06", "C141": "O142 1.13"}, "bader_charges_e": {"O99": -1.45, "Mo136": 1.44, "C141": 1.15}, "gap_eV": {"r²SCAN+rVV10": 2.57, "HSE06-D3(BJ)": 3.26}, "dipole_e_Å": -1.06}, {"state": "the products on the surface", "energy_eV": 1.68, "lengths_Å": {"Mo136–O99": 2.34, "Mo136–C141": 6.44}, "height_of_its_Mo_above_the_undisturbed_layer's_highest_heavy_atom_Å": 0.7, "other_changes_among_the_surface's_own_bonds": "Al63–O77 and Al75–O99 parted", "bonded_neighbours_Å": {"O99": "H100 0.97, Al84 1.77, Mo136 2.34", "Mo136": "C137 1.96, C147 2.02, C143 2.04, C145 2.05, C139 2.06, O99 2.34", "C141": "O142 1.13"}, "bader_charges_e": {"O99": -1.45, "Mo136": 1.48, "C141": 1.22}, "gap_eV": {"r²SCAN+rVV10": 2.12, "HSE06-D3(BJ)": 2.68}, "dipole_e_Å": -1.32}, {"state": "the surface without what leaves", "energy_eV": 1.81, "lengths_Å": {"Mo136–O99": 2.34}, "height_of_its_Mo_above_the_undisturbed_layer's_highest_heavy_atom_Å": 0.7, "other_changes_among_the_surface's_own_bonds": "Al63–O77 and Al75–O99 parted", "bonded_neighbours_Å": {"O99": "H100 0.97, Al84 1.77, Mo136 2.34", "Mo136": "C137 1.96, C147 2.02, C143 2.04, C145 2.05, C139 2.06, O99 2.34"}, "bader_charges_e": {"O99": -1.44, "Mo136": 1.48}, "gap_eV": {"r²SCAN+rVV10": 2.13, "HSE06-D3(BJ)": 2.69}, "dipole_e_Å": -1.32}], "notes_on_the_results": {"doubts": ["Its saddle wasn't followed down to the reactants and the products."]}}, {"sort": "an attack at a lone pair of the inhibitor's O", "equation": "[CH₃O₃S]* + Mo(CO)₆ → [CH₃O₃S]Mo(CO)₅* + CO", "outcome": "DFT converged a saddle, which in the learned potential leads from the whole precursor to the products. On the way in between the inhibitors, the potential found no hump that lay above both its own top of the reaction and a level 1.1 eV under the gas.", "values": [{"quantity": "energy of the saddle, from the layer and the gas apart", "eV": {"r²SCAN+rVV10": 0.93, "HSE06-D3(BJ)": 0.89, "optB88-vdW": 0.8, "rev-vdW-DF2": 1.03, "ωB97M-V": 0.84}, "agreement": "The slab's 5 methods with dispersion agree on the sign, and span 0.23 eV, or 25% of r²SCAN+rVV10's value."}, {"quantity": "barrier, from the bound precursor to the saddle", "eV": {"r²SCAN+rVV10": 1.44, "HSE06-D3(BJ)": 1.44, "optB88-vdW": 1.46, "rev-vdW-DF2": 1.36, "ωB97M-V": 1.45}, "agreement": "The slab's 5 methods with dispersion span 0.10 eV, or 7% of r²SCAN+rVV10's value."}, {"quantity": "reaction energy with all the products on the surface, from the layer and the gas apart", "eV": {"r²SCAN+rVV10": 0.45, "HSE06-D3(BJ)": 0.39, "optB88-vdW": 0.33, "rev-vdW-DF2": 0.59, "ωB97M-V": 0.3}, "agreement": "The slab's 5 methods with dispersion agree on the sign, and span 0.29 eV, or 64% of r²SCAN+rVV10's value."}, {"quantity": "reaction energy with its last product in the gas, from the layer and the gas apart", "eV": {"r²SCAN+rVV10": 0.65, "HSE06-D3(BJ)": 0.63, "optB88-vdW": 0.58, "rev-vdW-DF2": 0.77, "ωB97M-V": 0.49}, "agreement": "The slab's 5 methods with dispersion agree on the sign, and span 0.28 eV, or 43% of r²SCAN+rVV10's value."}], "states": [{"state": "the reaction's top", "energy_eV": 0.93, "lengths_Å": {"Mo136–O107": 2.74, "Mo136–C137": 2.93}, "height_of_its_Mo_above_the_undisturbed_layer's_highest_heavy_atom_Å": 2.5, "bonded_neighbours_Å": {"O107": "S105 1.45", "Mo136": "C147 1.93, C139 2.04, C141 2.04, C145 2.05, C143 2.05", "C137": "O138 1.13"}, "bader_charges_e": {"O107": -1.41, "Mo136": 1.45, "C137": 1.17}, "gap_eV": {"r²SCAN+rVV10": 2.51, "HSE06-D3(BJ)": 3.18}, "dipole_e_Å": -1.09}, {"state": "the products on the surface", "energy_eV": 0.45, "lengths_Å": {"Mo136–O107": 2.29, "Mo136–C137": 4.74}, "height_of_its_Mo_above_the_undisturbed_layer's_highest_heavy_atom_Å": 1.9, "bonded_neighbours_Å": {"O107": "S105 1.45, Mo136 2.29", "Mo136": "C147 1.96, C139 2.03, C141 2.04, C145 2.05, C143 2.06, O107 2.29", "C137": "O138 1.13"}, "bader_charges_e": {"O107": -1.42, "Mo136": 1.48, "C137": 1.21}, "gap_eV": {"r²SCAN+rVV10": 2.53, "HSE06-D3(BJ)": 3.1}, "dipole_e_Å": -1.17}, {"state": "the surface without what leaves", "energy_eV": 0.65, "lengths_Å": {"Mo136–O107": 2.32}, "height_of_its_Mo_above_the_undisturbed_layer's_highest_heavy_atom_Å": 2.1, "bonded_neighbours_Å": {"O107": "S105 1.45, Mo136 2.32", "Mo136": "C147 1.95, C143 2.04, C139 2.04, C145 2.05, C141 2.05, O107 2.32"}, "bader_charges_e": {"O107": -1.42, "Mo136": 1.47}, "gap_eV": {"r²SCAN+rVV10": 2.36, "HSE06-D3(BJ)": 2.93}, "dipole_e_Å": -1.29}], "positions_Å": {"the reaction's top": "S105 11.12 3.27 18.01; O107 11.29 2.59 19.28; Mo136 12.10 3.03 21.86; C137 9.26 2.73 21.22; O138 8.39 2.11 21.59; C139 12.62 4.90 21.23; O140 12.90 5.96 20.89; C141 13.60 2.17 20.75; O142 14.50 1.70 20.23; C143 10.85 3.89 23.23; O144 10.25 4.38 24.08; C145 11.58 1.15 22.49; O146 11.30 0.10 22.84; C147 13.41 3.13 23.29; O148 14.19 3.19 24.13"}}], "rates": {"celsius": [150, 250, 350], "gas_pressure_Pa": 10, "log10_collisions_with_a_site_per_second": [4.2, 4.2, 4.1], "the_whole_molecule": {"vibrations": "estimated", "entropy_of_adsorption_J_per_mol_K_at_250_C_and_1_bar": -162, "desorption": {"log10_prefactor_per_second_at_250_C": 16.4, "arrhenius_activation_energy_eV_at_250_C": {"r²SCAN+rVV10": 0.4, "optB88-vdW": 0.54, "HSE06-D3(BJ)": 0.44, "ωB97M-V": 0.5}, "log10_rate_constant_per_second": {"r²SCAN+rVV10": [11.6, 12.5, "at once"], "rev-vdW-DF2": ["at once", "at once", "at once"], "optB88-vdW": [9.9, 11.2, 12.0], "HSE06-D3(BJ)": [11.2, 12.2, 12.9], "ωB97M-V": [10.4, 11.6, 12.4]}}, "log10_share_of_sites_taken_if_it_did_not_react": {"r²SCAN+rVV10": [-7.4, -8.4, -9.0], "rev-vdW-DF2": [-9.7, -10.3, -10.6], "optB88-vdW": [-5.8, -7.1, -7.9], "HSE06-D3(BJ)": [-7.0, -8.1, -8.8], "ωB97M-V": [-6.2, -7.5, -8.2], "spread": [3.9, 3.2, 2.7]}}, "reactions": [{"equation": "Mo(CO)₆ → Mo(CO)₅* + CO", "vibrations": "estimated", "over_its_transition_state_from_the_bound_molecule": {"log10_prefactor_per_second_at_250_C": 12.4, "log10_rate_constant_per_second": {"r²SCAN+rVV10": [-21.5, -15.1, -10.7], "rev-vdW-DF2": [-20.8, -14.5, -10.2], "optB88-vdW": [-20.4, -14.1, -9.9], "HSE06-D3(BJ)": [-22.6, -15.9, -11.4], "ωB97M-V": [-21.3, -14.9, -10.5], "spread": [2.2, 1.8, 1.5]}}, "log10_rate_per_site_per_second_if_it_were_the_only_reaction": {"r²SCAN+rVV10": [-28.9, -23.4, -19.7], "rev-vdW-DF2": [-30.5, -24.7, -20.8], "optB88-vdW": [-26.1, -21.2, -17.8], "HSE06-D3(BJ)": [-29.6, -24.0, -20.1], "ωB97M-V": [-27.5, -22.3, -18.8], "spread": [4.4, 3.5, 3.0]}}, {"equation": "[CH₃O₃S]* + Mo(CO)₆ → [CH₃O₃S]Mo(CO)₅* + CO, where the inhibitor's group is in square brackets", "vibrations": "calculated and estimated", "over_its_transition_state_from_the_bound_molecule": {"log10_prefactor_per_second_at_250_C": 13.5, "arrhenius_activation_energy_eV_at_250_C": {"r²SCAN+rVV10": 1.43, "rev-vdW-DF2": 1.34, "optB88-vdW": 1.44, "HSE06-D3(BJ)": 1.42, "ωB97M-V": 1.43}, "log10_rate_constant_per_second": {"r²SCAN+rVV10": [-3.5, -0.2, 2.0], "rev-vdW-DF2": [-2.4, 0.6, 2.7], "optB88-vdW": [-3.6, -0.3, 1.9], "HSE06-D3(BJ)": [-3.4, -0.2, 2.0], "ωB97M-V": [-3.6, -0.3, 1.9], "spread": [1.2, 0.9, 0.8]}}, "log10_reverse_rate_constant_per_second": {"r²SCAN+rVV10": [7.3, 8.3, 9.0], "rev-vdW-DF2": [7.7, 8.6, 9.3], "optB88-vdW": [7.3, 8.4, 9.1], "HSE06-D3(BJ)": [7.0, 8.1, 8.9], "ωB97M-V": [6.5, 7.7, 8.5], "spread": [1.2, 0.9, 0.8]}, "desorption_of_its_by_product": {"log10_rate_constant_per_second": {"r²SCAN+rVV10": ["at once", "at once", "at once"], "rev-vdW-DF2": ["at once", "at once", "at once"], "optB88-vdW": [12.7, 13.0, "at once"], "HSE06-D3(BJ)": [12.8, "at once", "at once"], "ωB97M-V": ["at once", "at once", "at once"]}}, "log10_chance_that_a_colliding_molecule_reacts_before_it_leaves": {"r²SCAN+rVV10": [-15.1, -12.8, -11.2], "rev-vdW-DF2": [-16.3, -13.8, -12.0], "optB88-vdW": [-13.6, -11.6, -10.1], "HSE06-D3(BJ)": [-14.6, -12.4, -10.8], "ωB97M-V": [-14.0, -11.9, -10.4], "spread": [2.7, 2.2, 1.9]}, "log10_rate_per_site_per_second_if_it_were_the_only_reaction": {"r²SCAN+rVV10": [-10.9, -8.6, -7.1], "rev-vdW-DF2": [-12.1, -9.6, -7.9], "optB88-vdW": [-9.4, -7.4, -6.0], "HSE06-D3(BJ)": [-10.4, -8.2, -6.7], "ωB97M-V": [-9.8, -7.8, -6.3], "spread": [2.7, 2.2, 1.9]}}]}}, "on_the_layer_with_one_molecule_missing": {"the_layer_alone": {"room_above_the_roomiest_site_Å": 3.6, "gap_eV": {"r²SCAN+rVV10": 4.41, "HSE06-D3(BJ)": 5.47}, "band_edges_from_the_vacuum_eV": {"r²SCAN+rVV10": {"highest_filled": -6.64, "lowest_empty": -2.23}, "HSE06-D3(BJ)": {"highest_filled": -7.49, "lowest_empty": -2.02}}, "dipole_e_Å": -0.32}, "binding": {"value": {"quantity": "adsorption energy of the whole precursor, which is negative where it binds", "eV": {"r²SCAN+rVV10": -0.75, "HSE06-D3(BJ)": -0.76, "optB88-vdW": -0.84, "rev-vdW-DF2": -0.52, "ωB97M-V": -0.83}, "agreement": "The slab's 5 methods with dispersion agree on the sign, and span 0.32 eV, or 43% of r²SCAN+rVV10's value."}, "held_by": "no bond or hydrogen bond, going by distances", "shortest_distances_Å": {"its O to the face's Al": 2.96}, "height_of_its_Mo_above_the_undisturbed_layer's_highest_heavy_atom_Å": 0.6, "bader_charge_of_the_bound_molecule_e": -0.03}, "reactions": [{"sort": "loss of its CO to the gas", "equation": "Mo(CO)₆ → Mo(CO)₅* + CO"}, {"sort": "an attack at a lone pair of the inhibitor's O", "equation": "[CH₃O₃S]* + Mo(CO)₆ → [CH₃O₃S]Mo(CO)₅* + CO"}], "rates": {"celsius": [150, 250, 350], "gas_pressure_Pa": 10, "log10_collisions_with_a_site_per_second": [4.2, 4.2, 4.1], "the_whole_molecule": {"vibrations": "estimated", "entropy_of_adsorption_J_per_mol_K_at_250_C_and_1_bar": -162, "desorption": {"log10_prefactor_per_second_at_250_C": 16.4, "arrhenius_activation_energy_eV_at_250_C": {"r²SCAN+rVV10": 0.64, "rev-vdW-DF2": 0.4, "optB88-vdW": 0.72, "HSE06-D3(BJ)": 0.65, "ωB97M-V": 0.72}, "log10_rate_constant_per_second": {"r²SCAN+rVV10": [8.8, 10.3, 11.3], "rev-vdW-DF2": [11.6, 12.5, "at once"], "optB88-vdW": [7.8, 9.5, 10.6], "HSE06-D3(BJ)": [8.7, 10.2, 11.2], "ωB97M-V": [7.8, 9.5, 10.6], "spread": [3.8, 3.0, null]}}, "log10_share_of_sites_taken_if_it_did_not_react": {"r²SCAN+rVV10": [-4.6, -6.1, -7.1], "rev-vdW-DF2": [-7.4, -8.4, -9.0], "optB88-vdW": [-3.6, -5.3, -6.5], "HSE06-D3(BJ)": [-4.5, -6.1, -7.1], "ωB97M-V": [-3.6, -5.3, -6.5], "spread": [3.8, 3.1, 2.5]}}, "reactions": [{"equation": "Mo(CO)₆ → Mo(CO)₅* + CO"}, {"equation": "[CH₃O₃S]* + Mo(CO)₆ → [CH₃O₃S]Mo(CO)₅* + CO, where the inhibitor's group is in square brackets", "vibrations": "calculated and estimated", "over_its_transition_state_from_the_bound_molecule": {"log10_prefactor_per_second_at_250_C": 12.9, "arrhenius_activation_energy_eV_at_250_C": {"r²SCAN+rVV10": 1.48, "rev-vdW-DF2": 1.39, "optB88-vdW": 1.41, "HSE06-D3(BJ)": 1.43, "ωB97M-V": 1.46}, "log10_rate_constant_per_second": {"r²SCAN+rVV10": [-4.8, -1.4, 0.9], "rev-vdW-DF2": [-3.7, -0.6, 1.6], "optB88-vdW": [-3.9, -0.7, 1.5], "HSE06-D3(BJ)": [-4.1, -0.9, 1.3], "ωB97M-V": [-4.5, -1.2, 1.0], "spread": [1.1, 0.8, 0.7]}}, "log10_reverse_rate_constant_per_second": {"r²SCAN+rVV10": [6.8, 7.9, 8.6], "rev-vdW-DF2": [7.1, 8.1, 8.8], "optB88-vdW": [6.9, 7.9, 8.6], "HSE06-D3(BJ)": [6.7, 7.8, 8.5], "ωB97M-V": [6.0, 7.2, 8.0], "spread": [1.1, 0.9, 0.8]}, "desorption_of_its_by_product": "at once", "log10_chance_that_a_colliding_molecule_reacts_before_it_leaves": {"r²SCAN+rVV10": [-13.6, -11.7, -10.4], "rev-vdW-DF2": [-15.3, -13.1, -11.6], "optB88-vdW": [-11.7, -10.1, -9.1], "HSE06-D3(BJ)": [-12.8, -11.1, -9.9], "ωB97M-V": [-12.4, -10.7, -9.5], "spread": [3.6, 3.0, 2.5]}, "log10_rate_per_site_per_second_if_it_were_the_only_reaction": {"r²SCAN+rVV10": [-9.4, -7.5, -6.3], "rev-vdW-DF2": [-11.1, -9.0, -7.4], "optB88-vdW": [-7.5, -6.0, -5.0], "HSE06-D3(BJ)": [-8.6, -6.9, -5.7], "ωB97M-V": [-8.2, -6.5, -5.4], "spread": [3.6, 3.0, 2.4]}}]}}, "run_times": ["annealing of the layer with the learned potential PET-MAD and D3(BJ), 2 runs (129 to 135 atoms): 284 to 552 s each on 16 vCPUs (AMD EPYC).", "search for the precursor's poses on the layer with the learned potential PET-MAD and D3(BJ), 2 runs (142 to 148 atoms): 750 to 767 s each on 16 vCPUs (AMD EPYC).", "search for the precursor's reaction in the layer with the learned potential PET-MAD and D3(BJ), 4 runs (142 to 148 atoms): 1,634 to 3,028 s each on 16 vCPUs (AMD EPYC).", "r²SCAN+rVV10 relaxation of a molecule in the DFT code, with the learned potential PET-MAD choosing the steps, 2 runs (2 to 13 atoms): 14 to 85 s each on 8 vCPUs (AMD EPYC).", "r²SCAN+rVV10 single point of a molecule in the DFT code, with a search for lower electronic states, 2 runs (2 to 13 atoms): 18 to 46 s each on 8 vCPUs (AMD EPYC).", "r²SCAN+rVV10 relaxation, with the learned potential PET-MAD choosing the steps, 19 runs (129 to 148 atoms): 16 to 522 s each on 16 vCPUs (AMD EPYC, Intel Xeon).", "anneals by molecular dynamics, and relaxations with a learned potential, and not DFT, 6 runs (142 to 148 atoms): 155 to 209 s each on one shared H100.", "r²SCAN+rVV10 single point, with a search for lower electronic states, 16 runs (129 to 148 atoms): 50 to 231 s each on 16 vCPUs (AMD EPYC, Intel Xeon).", "r²SCAN+rVV10 search for a saddle in the DFT code, with the learned potential PET-MAD choosing the steps, 7 runs (142 to 148 atoms): 91 to 1,624 s each on 16 vCPUs (AMD EPYC, Intel Xeon).", "rev-vdW-DF2 single point, with a search for lower electronic states, 2 runs (129 to 135 atoms): 44 to 91 s each on 16 vCPUs (AMD EPYC, Intel Xeon).", "optB88-vdW single point, with a search for lower electronic states, 2 runs (129 to 135 atoms): 37 to 76 s each on 16 vCPUs (AMD EPYC).", "HSE06-D3(BJ) single point, with a search for lower electronic states, 2 runs (129 to 135 atoms): 152 to 587 s each on 16 vCPUs (AMD EPYC, Intel Xeon).", "ωB97M-V single point, with a search for lower electronic states, 2 runs (129 to 135 atoms): 467 to 650 s each on 16 vCPUs (AMD EPYC, Intel Xeon).", "rev-vdW-DF2 single point of a molecule in the DFT code, with a search for lower electronic states, 2 runs (2 to 13 atoms): 12 to 25 s each on 8 vCPUs (AMD EPYC).", "optB88-vdW single point of a molecule in the DFT code, with a search for lower electronic states, 2 runs (2 to 13 atoms): 10 to 25 s each on 8 vCPUs (AMD EPYC).", "HSE06-D3(BJ) single point of a molecule in the DFT code, with a search for lower electronic states (13 atoms): 9 s on one H200.", "ωB97M-V single point of a molecule in the DFT code, with a search for lower electronic states (13 atoms): 17 s on one H200.", "HSE06-D3(BJ) single point of a molecule in the DFT code, with a search for lower electronic states (2 atoms): 11 s on 8 vCPUs (AMD EPYC).", "ωB97M-V single point of a molecule in the DFT code, with a search for lower electronic states (2 atoms): 28 s on 8 vCPUs (AMD EPYC).", "rev-vdW-DF2 single points on 7 structures in the DFT code, with a search for lower electronic states, 2 runs (142 to 148 atoms): 378 to 754 s each on 16 vCPUs (AMD EPYC, Intel Xeon).", "optB88-vdW single points on 7 structures in the DFT code, with a search for lower electronic states, 2 runs (142 to 148 atoms): 327 to 520 s each on 16 vCPUs (AMD EPYC, Intel Xeon).", "HSE06-D3(BJ) single points on 7 structures in the DFT code, with a search for lower electronic states, 2 runs (142 to 148 atoms): 1,250 to 5,246 s each on 16 vCPUs (AMD EPYC, Intel Xeon).", "ωB97M-V single points on 7 structures in the DFT code, with a search for lower electronic states, 2 runs (142 to 148 atoms): 5,501 to 5,676 s each on 16 vCPUs (AMD EPYC).", "r²SCAN+rVV10 force constants by finite differences in the DFT code, 3 runs (129 to 148 atoms): 173 to 1,132 s each on 16 vCPUs (AMD EPYC, Intel Xeon).", "r²SCAN+rVV10 force constants by finite differences in the DFT code (13 atoms): 432 s on 8 vCPUs (AMD EPYC)."]}